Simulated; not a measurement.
{"formula": "NbPt5", "space_group": "Cmmm", "property": "electric field gradients and quadrupole couplings", "method": {"name": "r²SCAN", "program": "dft", "known_error": "These runs use's own PAW data, which differ from the ground state's."}, "notes": ["The gradients are for atoms at rest. Vzz is the tensor's principal value of largest size. A coupling is the size of eQVzz/h, for the isotope's tabulated quadrupole moment Q (Stone, IAEA, INDC(NDS)-0833, 2021). A site's number counts its element's sites in the structure's order.", "Spin–orbit coupling is left out, which can move the gradients at and beside Pt. In our tests it moved some heavy elements' by next to nothing, and Bi's in Bi₂Se₃ by over half."], "caution": "Some of these results are doubtful; see the notes after them.", "values": {"sites": {"Nb": {"Vzz_1e21_V_per_m2": -1.93, "asymmetry": 0.31, "isotope": "93Nb", "quadrupole_coupling_size_MHz": 14.9, "highest_NQR_line_MHz": 2.47}, "Pt1": {"Vzz_1e21_V_per_m2": -12.5, "asymmetry": 0.18, "Vzz_axis": "along b"}, "Pt2": {"Vzz_1e21_V_per_m2": -8.04, "asymmetry": 0.35, "Vzz_axis": "along c"}, "Pt3": {"Vzz_1e21_V_per_m2": -2.91, "asymmetry": 0.08, "Vzz_axis": "along a"}}}, "structure": {"cell": {"a": 3.935, "b": 11.855, "c": 4.003}, "sites": [["Nb", "2a", 0, 0, 0], ["Pt", "2c", 0.5, 0, 0.5], ["Pt", "4i", 0, 0.3409, 0], ["Pt", "4j", 0, 0.1647, 0.5]], "relaxed_in": "r²SCAN", "starting_structure": "a calculated one from the Alexandria database"}, "ground_state": {"method": "r²SCAN", "program": "dft", "energy_above_hull_meV_per_atom": 15, "magnetic_order": "none"}, "notes_on_the_results": {"notes": ["By Löwdin's projections in the DFT code, Pt1's d orbitals hold 8.93 electrons, and dxy + dx²−y² − (dxz + dyz)/2 − dz² is −0.07, with z along the axis of Vzz; Pt2's d orbitals hold 8.96 electrons, and dxy + dx²−y² − (dxz + dyz)/2 − dz² is −0.02, with z along the axis of Vzz; Pt3's d orbitals hold 8.94 electrons, and dxy + dx²−y² − (dxz + dyz)/2 − dz² is −0.01, with z along the axis of Vzz. These counts move charge from anions to cations, so they compare only between sites with like neighbours, and to about 0.03 electron. A positive imbalance makes Vzz more positive, but uneven p orbitals, which aren't counted, often outweigh it.", "The gradient at Pt1, Pt2 and Pt3 is what is left of large parts that cancel.", "At Nb, a coarser mesh of k-points may change the gradient by up to a quarter, or by 0.04 × 10²¹ V/m² where it is small.", "We haven't compared a gradient at Pt1, Pt2 and Pt3 with measurement, so the known error doesn't cover it."]}, "run_times": {"this_property": ["r²SCAN single point with electric field gradients (6 atoms, 4,200 k-points): 91 s on 4 vCPUs (Intel Xeon).", "r²SCAN single point with electric field gradients on a coarser k-mesh as a check (6 atoms, 2,112 k-points): 65 s on 4 vCPUs (Intel Xeon).", "r²SCAN single point (6 atoms, 900 k-points): 20 s on 4 vCPUs (AMD EPYC).", "Together these used 12 vCPU-minutes."]}}